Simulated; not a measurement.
{"series": "Knocking the modifier's own atom off bare Al(100), along the normal (4 in the cell, or 3.1 per nm²)", "what_changes": "the modifier, and with it the site", "about": "These values are gathered from the members' own records, and the series may have further members that aren't given here. A pair of members is compared in the methods that have both. The methods disagree on it if two put it in opposite orders, each by more than any stated margin, and it's otherwise too close to tell if one is within that margin. Signs are counted likewise. A percentage is null where the mean size is within the margin. Agreement between methods doesn't show that they're right.", "quantities": [{"quantity": "the least kick that takes it off, in eV", "methods_and_checks": ["Molecular dynamics in r²SCAN in VASP, on few k-points, with each threshold found to within 3%. Where surfaces are compared, each has one site, chosen for its few bonds to the host, and beside a foreign atom if any is. It needn't be the easiest site. A group's atoms all get the same velocity, and the threshold for a recoil of just one of them could be quite different. A sample was searched again in other functionals. Three thresholds in r²SCAN were checked against electron-beam damage. A threshold's largest part is the energy to free an atom, which was checked by 24 elements' cohesive energies, without zero-point or spin–orbit terms. In r²SCAN those are a mean of 0.36 eV (6%) off, and the differences between elements 0.51 eV (25%), of which 94% have the right sign. The three thresholds meet the marks that were set beforehand, but those differences miss theirs, of 20%, so a comparison between elemental solids is rough."], "members": [{"member": "added Cl: Cl from atom 83, with 1 bond to Al", "note": "ClAl leaves.", "r²SCAN": 4.64}, {"member": "added F: F from atom 83, with 1 bond to Al", "r²SCAN": 8.03}, {"member": "added O: O from atom 83, with 3 bonds to Al", "r²SCAN": 9.86}]}, {"quantity": "the frozen removal energy, in eV", "methods_and_checks": ["In VASP, on few k-points. The energy to take the kicked atoms far away with every atom frozen, theirs and the slab's, as single points on the r²SCAN structure. The slab and the free atoms are each neutral, and each the lowest that a few starting spins led to. The other methods start from r²SCAN's electronic states, and only rVV10 has long-range dispersion. Nothing relaxes, so it's more than a desorption energy. It can't be measured."], "members": [{"member": "added Cl: Cl from atom 83, with 1 bond to Al", "r²SCAN": 4.66, "r²SCAN+rVV10": 4.72, "PBEsol": 4.76, "RPBE": 4.33}, {"member": "added F: F from atom 83, with 1 bond to Al", "r²SCAN": 7.02, "r²SCAN+rVV10": 7.03, "PBEsol": 7.24, "RPBE": 6.73}, {"member": "added O: O from atom 83, with 3 bonds to Al", "r²SCAN": 7.97, "r²SCAN+rVV10": 8.03, "PBEsol": 8.25, "RPBE": 7.33}], "agreement": {"margin": 0.1, "all methods": {"on_each_member's_sign": {"agree": 3, "disagree": 0}, "on_each_pair's_order": {"agree": 3, "disagree": 0}}, "r²SCAN+rVV10 against r²SCAN": {"on_each_member's_sign": {"agree": 3, "disagree": 0}, "on_each_pair's_order": {"agree": 3, "disagree": 0}, "mean_difference": 0.0433, "mean_absolute_difference_as_percent_of_the_mean_size": 0.7, "mean_absolute_difference_in_changes_between_members_as_percent_of_their_mean_size": 1.5}, "PBEsol against r²SCAN": {"on_each_member's_sign": {"agree": 3, "disagree": 0}, "on_each_pair's_order": {"agree": 3, "disagree": 0}, "mean_difference": 0.2, "mean_absolute_difference_as_percent_of_the_mean_size": 3.1, "mean_absolute_difference_in_changes_between_members_as_percent_of_their_mean_size": 5.4}, "RPBE against r²SCAN": {"on_each_member's_sign": {"agree": 3, "disagree": 0}, "on_each_pair's_order": {"agree": 3, "disagree": 0}, "mean_difference": -0.42, "mean_absolute_difference_as_percent_of_the_mean_size": 6.4, "mean_absolute_difference_in_changes_between_members_as_percent_of_their_mean_size": 10.6}}}]}